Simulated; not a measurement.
{"formula": "SiS2", "space_group": "Ibam", "property": "relaxed structure and ground state", "method": {"name": "optB86b-vdW", "program": "VASP 6.6.1", "in_general": "The crystal is relaxed with density functional theory in VASP, a plane-wave PAW code, using optB86b-vdW, a nonlocal van der Waals functional, with spin. DFT starts from a learned potential's guess (PET-MAD or PET-OMat) where that lies near the starting structure, and from the starting structure too where the guess goes far. A few collinear magnetic orders are tried wherever a moment survives, and the relaxation keeps the starting symmetry unless such an order lowers it. All this is at 0 K, for perfectly ordered crystals, without zero-point energy, spin–orbit coupling or a Hubbard U. VASP gives the energies, forces and stresses, and our own optimiser moves the atoms and the cell, with the stress corrected for the finite cutoff."}, "structure": {"cell": {"a": 5.475, "b": 9.537, "c": 5.564}, "sites": [["Si", "4a", 0, 0, 0.25], ["S", "8j", 0.2151, 0.1193, 0]], "relaxed_in": "optB86b-vdW", "starting_structure": "a measured one from the Crystallography Open Database", "before_relaxation": {"space_group": "Ibam", "cell": {"a": 5.6, "b": 9.55, "c": 5.53}, "sites": [["Si", "4a", 0, 0, 0.25], ["S", "8j", 0.208, 0.119, 0]]}}, "values": {"volume_Å3_per_atom": 24.21, "density_g_per_cm3": 2.11, "formation_energy_eV_per_atom": -0.661, "band_gap_eV": 2.6, "least_direct_gap_eV": 2.93, "magnetic_order": "none"}, "measured": ["Measured at an unlisted temperature: a = 5.600 Å, b = 9.550 Å and c = 5.530 Å (Zintl and Loosen, Zeitschrift für Physikalische Chemie, 1935; COD 1010272). Cells that old were often given in kX units, and so may be 0.2% too short. The relaxed volume is 1.8% smaller. In the measured cell, the relaxed fractional coordinates put every atom within 0.04 Å of its measured place."], "notes_on_the_results": {"notes": ["Relaxed SiS₂: space group Ibam, 6 atoms in the primitive cell, 24.21 Å³ per atom, 2.11 g/cm³", "Neighbours: Si has 4 S at 2.15 Å [SiS₄ tetrahedron, angles 99 to 116°]. S has 2 Si at 2.15 Å (81° apart). The shortest Si–Si distance is 2.78 Å.", "The strongest bonds, judged by their lengths, form chains, and the shortest contact between those is S–S at 3.70 Å.", "Formation energy: −0.661 eV per atom, from Si (space group Fd-3m) and orthorhombic S₈ (space group Fddd).", "Magnetism: no moments survive from a start with parallel spins.", "Band gap (optB86b-vdW): 2.60 eV, indirect, from a point near k = (0.54, 0, 0) to a point near k = (0, 1, 0.06). The least direct gap is 2.93 eV, at the zone-boundary point k = (0, 1, 0). Here k is in the reciprocal axes of the conventional cell."]}, "run_times": {"this_calculation": ["VASP, optB86b-vdW single point (6 atoms, 32 k-points, spin-polarised, light settings): 39 s on 16 vCPUs (AMD EPYC).", "The learned potential PET-OMat, finite-difference Hessian to precondition DFT's relaxation, 2 runs (6 atoms): 8 to 13 s each on 4 vCPUs (AMD EPYC).", "VASP, optB86b-vdW relaxation, 2 runs (6 atoms): 71 s (128 k-points, 3 steps) and 85 s (32 k-points, 6 steps) on 16 vCPUs (AMD EPYC).", "VASP, optB86b-vdW single point with band energies (6 atoms, 72 k-points, bands at 107 k-points): 34 s on 16 vCPUs (Intel Xeon).", "Together these used 62 vCPU-minutes."]}}